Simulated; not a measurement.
{"formula": "YCrSi2", "space_group": "Cmcm", "property": "magnetocrystalline anisotropy and orbital moments", "method": {"name": "r²SCAN with spin–orbit coupling, in the projected form, by second variation, summed by tetrahedra", "program": "dft", "known_error": "On 20 ferromagnetic metals in our tests, given their measured structures and orders, it had the measured easy direction for 16 and the anisotropy constant within a factor of two for 10, but another order can reverse its sign. r²SCAN has no unique form for spins that can tilt. On 60 random magnets with small cells, in the DFT code but with smearing, older PAW data and coarser k-meshes, the spin–orbit part in its multicollinear form, which we trust less, differed from the projected form's by a median of 21%, and had the other sign for 6. In the projected form, second variation came within 10% of self-consistent runs for 56 of the 58 of those that had both."}, "notes": ["In the calculated order, spins are opposed in all of the Cr–Cr pairs at 2.85 Å and in none at 4.01 Å. The real crystal's pattern can be another.", "The anisotropy is for 0 K, and includes the dipolar energy. We haven't tested the orbital moments against measurements.", "The remaining notes are on the crystal's structure and ground state.", "r²SCAN puts the magnetic metals Cr, Fe and Co too low in energy beside many of their compounds, so one that has been made can seem unstable, most of all where that element is among its competing phases.", "r²SCAN can give a metal moments that are too large, or that the real one lacks, and can choose the wrong order."], "caution": "Some of these results are doubtful; see the notes after them.", "structure": {"cell": {"a": 4.013, "b": 17.446, "c": 4.049}, "sites": [["Y", "4c", 0, 0.0984, 0.25], ["Cr", "4c", 0, 0.7491, 0.25], ["Si", "4c", 0, 0.3322, 0.25], ["Si", "4c", 0, 0.4673, 0.25]], "relaxed_in": "r²SCAN", "starting_structure": "a guess, made by putting other elements into a known structure and scaling its cell"}, "values": {"anisotropy_constant_MJ_per_m3": 0.093, "anisotropy_energy_meV_per_magnetic_atom": 0.041, "easy_axis": "b", "hard_axis": "c", "direction_is_clear_of_the_k_point_error": true, "orbital_moments_μB": {"spins along b": {"Cr": -0.009}, "spins along a": {"Cr": -0.01}}}, "ground_state": {"method": "r²SCAN", "program": "dft", "energy_above_hull_meV_per_atom": 27, "magnetic_order": "antiferromagnetic"}, "notes_on_the_results": {"notes": ["Spin–orbit coupling is added to the collinear state by second variation. In r²SCAN the spin moments within atomic spheres are Cr ±2.88 μB.", "The easiest direction is b. Spins along a cost 0.041 meV per magnetic atom more, and along c, the hardest, 0.065. The barrier between the first two is K = 0.093 MJ/m³, to within about 0.005 from the k-points and how they are summed.", "In meV per magnetic atom, the energy along a less that along b is made of −0.006 from spin–orbit coupling in second variation with smearing, +0.001 from removing the smearing and +0.046 from the dipolar fields between the atoms (without a sample's shape). Half the change in each element's spin–orbit energy is Y +0.019, Cr −0.019, Si −0.006. That splits what two elements cause together equally between them, and would add up to the first part if second order were exact.", "Orbital moments are means over a site's atoms, projected on orthogonalised (Löwdin) atomic orbitals, in second variation, and positive where parallel to the atom's spin.", "The elements' parts nearly cancel, so second variation may be far off a self-consistent result.", "The dipolar part is summed over the spin density of the run without spin–orbit coupling. It leaves out each atom's field on itself, taking an atom to be all the points that lie nearest to it. With touching spheres as the atoms, it would be +0.048 meV per magnetic atom, in place of +0.046.", "In its projected form, r²SCAN sees the spin density only along the direction that is being tested, so a tilt of the spins away from that direction has no exchange field.", "The finest k-mesh has 1,344 points. The directions' energies are summed on it by tetrahedra, which have no smearing but converge more slowly with the k-mesh. The density, the spin and orbital moments and the elements' shares have a Gaussian smearing of 0.1 eV. The PAW data and the cutoff, of 528 eV, are the defaults of the DFT code.", "The remaining notes are on the crystal's structure and ground state.", "The crystal's relaxation moved far from the starting structure."]}, "run_times": {"this_property": ["r²SCAN single point (16 atoms, 168 k-points, spin-polarised): 27 s on 8 vCPUs (Intel Xeon).", "NumPy and SciPy, dipolar sum over the spin density: 8 s on 8 vCPUs (Intel Xeon).", "r²SCAN single point with force-theorem magnetic anisotropy, continued from the converged state (16 atoms, 168 k-points, 1,344-point k-mesh for the non-self-consistent bands, spin-polarised): 6.6 min on 8 vCPUs (Intel Xeon).", "Together these used 58 vCPU-minutes."]}}